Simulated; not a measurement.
{"formula": "MgSiO3", "space_group": "R-3", "property": "relaxed structure and ground state", "method": {"name": "vdW-DF3-opt2", "program": "VASP 6.6.1", "in_general": "The crystal is relaxed with density functional theory in VASP, a plane-wave PAW code, using vdW-DF3-opt2, a nonlocal van der Waals functional, with spin. DFT starts from a learned potential's guess (PET-MAD or PET-OMat) where that lies near the starting structure, and from the starting structure too where the guess goes far. A few collinear magnetic orders are tried wherever a moment survives, and the relaxation keeps the starting symmetry unless such an order lowers it. All this is at 0 K, for perfectly ordered crystals, without zero-point energy, spin–orbit coupling or a Hubbard U. VASP gives the energies, forces and stresses, and our own optimiser moves the atoms and the cell, with the stress corrected for the finite cutoff."}, "structure": {"cell": {"a": 4.76, "c": 13.604}, "sites": [["Mg", "6c", 0, 0, 0.1399], ["Si", "6c", 0, 0, 0.3426], ["O", "18f", 0.0117, 0.3807, 0.9261]], "relaxed_in": "vdW-DF3-opt2", "starting_structure": "a calculated one from the Materials Project", "before_relaxation": {"space_group": "R-3", "cell": {"a": 4.787, "c": 13.729}, "sites": [["Mg", "6c", 0, 0, 0.1396], ["Si", "6c", 0, 0, 0.3421], ["O", "18f", 0.0114, 0.3815, 0.9265]]}}, "values": {"volume_Å3_per_atom": 8.9, "density_g_per_cm3": 3.75, "formation_energy_eV_per_atom": -2.914, "band_gap_eV": 6.04, "least_direct_gap_eV": 6.15, "magnetic_order": "none"}, "notes_on_the_results": {"notes": ["Relaxed MgSiO₃: space group R-3, 10 atoms in the primitive cell, 8.90 Å³ per atom, 3.75 g/cm³", "Neighbours: Mg has 6 O (3 at 2.00 and 3 at 2.18 Å) [MgO₆ octahedron, angles 71 to 101°]. Si has 6 O (3 at 1.78 and 3 at 1.84 Å) [SiO₆ octahedron, angles 81 to 98°]. O has 2 Si at 1.78 and 1.84 Å and 2 Mg at 2.00 and 2.18 Å. The shortest Mg–Si distance is 2.76 Å, Si–Si 2.76 Å and Mg–Mg 2.84 Å.", "Formation energy: −2.914 eV per atom, from hcp Mg (space group P6_3/mmc), Si (space group Fd-3m) and O₂ molecules.", "Magnetism: no moments survive from a start with parallel spins.", "Band gap (vdW-DF3-opt2): 6.04 eV, indirect, from a point near k = (0.12, 0.15, 0.06) to Γ. The least direct gap is 6.15 eV, at Γ. Here k is in the reciprocal axes of the conventional cell."]}, "run_times": {"this_calculation": ["VASP, vdW-DF3-opt2 single point, 2 runs (10 atoms): 25 s (4×4×4 k-mesh, spin-polarised, light settings) and 43 s (245 k-points) on 16 vCPUs (Intel Xeon).", "The learned potential PET-OMat, finite-difference Hessian to precondition DFT's relaxation (10 atoms): 9 s on 4 vCPUs (Intel Xeon).", "VASP, vdW-DF3-opt2 relaxation (10 atoms, 4×4×4 k-mesh, 3 steps): 60 s on 16 vCPUs (Intel Xeon).", "VASP, vdW-DF3-opt2 single point with band energies (10 atoms, 100 k-points, bands at 190 k-points): 80 s on 16 vCPUs (Intel Xeon).", "Together these used 56 vCPU-minutes."]}}